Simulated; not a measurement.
{"formula": "La2NiPtSi4", "space_group": "Amm2", "property": "relaxed structure and formation energy", "method": {"name": "r²SCAN", "program": "dft", "known_error": "On alloys and other crystals with few anions or none in our tests, it missed measured formation enthalpies by 0.05 eV per atom and volumes by 1.5% on average. Its competing phases and elements may have used any of our builds. Put on one zero, their energies agreed within 0.13 meV per atom in nine of ten, but about one magnetic run in fifty ended in another state."}, "notes": ["A learned potential took the relaxation's first steps, and DFT finished it. No distortion of lower symmetry was looked for, except any that an order of spins or orbitals brings, so the crystal may be unstable against one.", "The values with spin–orbit coupling rest on a further run, with no atom moved. All the others leave it out.", "The hull is built from a list of measured and predicted phases of these elements, in the same method. Most of those were relaxed by a learned potential and then loosely by DFT, which in a few left the potential's cell as it was.", "In our tests the cohesive energies of 22 transition metals missed by 0.4 eV per atom on average, and a compound carries its elements' errors in proportion.", "The states at the Fermi level are averaged over about 0.1 eV.", "A label such as La1 counts that element's sites, in the structure's order.", "The formation energy is relative to double hcp La, ferromagnetic fcc Ni, fcc Pt and diamond Si.", "Our list of phases has no other structure of this formula, so none was compared."], "values": {"formation_energy_eV_per_atom": -0.881, "energy_above_hull_meV_per_atom": 85, "cohesive_energy_eV_per_atom": 5.49, "band_gap_eV": 0.0, "states_at_fermi_level_per_eV_per_atom": 0.5, "unenhanced_sommerfeld_coefficient_mJ_per_K2_per_mol_of_atoms": 1.18, "density_g_per_cm3": 7.07, "volume_Å3_per_atom": 18.9, "magnetic_order": "none", "formation_energy_with_spin_orbit_eV_per_atom": -0.878, "band_gap_with_spin_orbit_eV": 0.0, "states_at_fermi_level_with_spin_orbit_per_eV_per_atom": 0.49, "dimensions_of_bonding": 3, "is_polar": true, "nearest_neighbours_Å": {"Ni–Si": 2.39, "Pt–Si": 2.39, "Si–Si": 2.43, "La–Si": 3.19}, "neighbours": {"La1 and La2": "10 Si at 3.19 to 3.27 Å, 2 Pt at 3.23 to 3.29 Å and 2 Ni at 3.23 to 3.29 Å [1 more Si at 3.63 to 3.65 Å]", "Ni": "4 Si (2 at 2.39 and 2 at 2.43 Å), 4 Pt at 2.99 Å and 4 La (2 at 3.23 and 2 at 3.29 Å)", "Pt": "4 Si (2 at 2.39 and 2 at 2.42 Å), 4 Ni at 2.99 Å and 4 La (2 at 3.23 and 2 at 3.29 Å)", "Si1 and Si4": "3 Si at 2.43 to 2.46 Å and 6 La at 3.19 to 3.20 Å", "Si2 and Si3": "2 Pt at 2.39 to 2.42 Å, 2 Ni at 2.39 to 2.43 Å, 1 Si at 2.46 Å and 4 La at 3.27 Å [1 more La at 3.63 to 3.65 Å]"}, "lowest_mixture_of_other_formulas": [{"formula": "LaNiSi2", "space_group": "Cmcm", "share_of_atoms": 0.5, "formation_energy_eV_per_atom": -0.832, "structure_is_from": "the Materials Project"}, {"formula": "LaPtSi2", "space_group": "Cmcm", "share_of_atoms": 0.5, "formation_energy_eV_per_atom": -1.101, "structure_is_from": "the Materials Project"}], "energy_above_that_mixture_meV_per_atom": 85}, "structure": {"cell": {"a": 4.169, "b": 4.276, "c": 16.961}, "sites": [["La", "2a", 0, 0, 0], ["La", "2b", 0.5, 0, 0.2071], ["Ni", "2a", 0, 0, 0.3529], ["Pt", "2b", 0.5, 0, 0.8543], ["Si", "2a", 0, 0, 0.6401], ["Si", "2a", 0, 0, 0.7851], ["Si", "2b", 0.5, 0, 0.4213], ["Si", "2b", 0.5, 0, 0.5666]], "relaxed_in": "r²SCAN", "before_relaxation": {"source": "a calculated one from the Open Quantum Materials Database", "space_group": "Amm2", "cell": {"a": 4.177, "b": 4.257, "c": 16.998}, "sites": [["La", "2a", 0, 0, 0], ["La", "2b", 0.5, 0, 0.2058], ["Ni", "2a", 0, 0, 0.352], ["Pt", "2b", 0.5, 0, 0.8539], ["Si", "2a", 0, 0, 0.6394], ["Si", "2a", 0, 0, 0.7831], ["Si", "2b", 0.5, 0, 0.4223], ["Si", "2b", 0.5, 0, 0.5661]]}}, "notes_on_the_results": {"notes": ["No lower state came from starting with parallel or opposed spins."]}, "run_times": {"relaxation_and_ground_state": ["The learned potential PET-OMat, first guess at the structure, which DFT may not use (8 atoms): 10 s on 4 vCPUs (Intel Xeon).", "r²SCAN single point, 7 runs (8 atoms): from 17 s (280 k-points, light settings) to 39 s (280 k-points, spin-polarised, light settings) on 4 vCPUs (Intel Xeon), summing to 3.6 min.", "r²SCAN single point, 4 runs (16 atoms, spin-polarised, light settings): from 13 s (144 k-points) to 20 s (140 k-points) on 16 vCPUs (AMD EPYC), summing to 71 s.", "r²SCAN relaxation (8 atoms, 270 k-points, 6 steps): 12 s on 16 vCPUs (AMD EPYC).", "r²SCAN single point with band energies (8 atoms, 270 k-points, bands at 262 k-points): 9 s on 16 vCPUs (AMD EPYC).", "r²SCAN single point with density of states (8 atoms, 189 k-points, 1,512-point k-mesh for the density of states): 11 s on 16 vCPUs (AMD EPYC).", "r²SCAN+SOC single point with density of states (8 atoms, 189 k-points, 1,512-point k-mesh for the density of states): 31 s on 16 vCPUs (AMD EPYC).", "Together these used 51 vCPU-minutes."]}}